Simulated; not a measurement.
{"fragment": "SiHF2", "formula": "SiHF2", "face": "CsCl-type RuSi(110)", "about": "Part of a network of reactions for the thermal atomic layer deposition of RuSi on itself. The slab was cut from the crystal at rev-vdW-DF2's lattice (a = 2.931 Å), and is 6.3 Å thick, with its lowest 50% of atoms held and Ru and Si outermost. In rev-vdW-DF2 it had the lowest surface energy of 8 endings of 5 low-index faces that aren't polar, each in its smallest cell, at chemical potentials midway between those of the film's equilibria with its two neighbouring solids. In rev-vdW-DF2's tests of this slab with Cl, CO and an adatom, a finer k-mesh than the energies' moved an energy of adsorption by up to 0.03 eV (1.5%), a wider cell (where the site was the same) by 0.02 eV (1.1%), and more held layers by 0.04 eV (2.2%), where the percentages are of those energies' mean size. The film is taken to be this form of the crystal, though it may grow in another, or be amorphous.", "method": "Plane-wave PAW DFT. rev-vdW-DF2 made the structures and vibrations, from starts that learned potentials proposed, and r²SCAN+rVV10, optB88-vdW and RPBE are single points on those structures. optB88-vdW is close kin to rev-vdW-DF2, so their agreement shows little, and RPBE has no dispersion, so it binds large fragments too weakly. A star marks what is adsorbed. Each fragment is alone in its cell on a clean face, where a film that grows is crowded and rough. Energies are electronic, with no zero-point energy unless they say so. The slab is Ru32Si32, with its lowest 32 atoms held, in a cell of 0.97 nm² by 22.5 Å, with a dipole correction. Its k-mesh is 2×2 shifted for structures and 3×3 for energies, which are extrapolated from a Gaussian smearing of 0.2 eV. Each energy had a search for lower electronic states. rev-vdW-DF2's also tested for a magnet, and the other methods have spin only where it found one. Free molecules and solids were relaxed in rev-vdW-DF2 too, in cells and meshes of their own, and each method has one cutoff for them and the slab. Atoms count as bonded within 1.22 times the sum of their covalent radii plus 0.1 Å, and hollows of different stacking aren't told apart. Wavenumbers are with the slab held still, so by the reduced mass the stretch of a bond to one of its atoms is too low, by up to about half where that atom is much the lighter.", "search": "The learned potential PET-MAD relaxed 112 starts, which were made by docking it at random sites. It then tried 64 changes to the lowest. Another learned potential relaxed 144 more starts. DFT relaxed 2 of the proposed structures.", "known_errors": ["Against 9 binding energies of H, O and small molecules on Ru, Rh and Ir, derived from measurements, the mean absolute error was 0.33 eV (29% of the mean size) in rev-vdW-DF2, 0.49 (43%) in r²SCAN+rVV10, 0.33 (29%) in optB88-vdW and 0.29 (25%) in RPBE. In rev-vdW-DF2, all of them were too strong. RPBE's error is mostly that of NH₃ and two alkanes, which it binds too weakly or not at all. In rev-vdW-DF2, 7 differences between them of over 0.2 eV (0.61 on average) were 25% off, and 100% had the right sign. So rev-vdW-DF2 missed our pass mark (0.2 eV and 25%, with differences under 50% off and 85% right in sign). Trends between faces are barely tested. No measured case had a halogen, a precursor or a large ligand, or was on Mo or a compound.", "A random 75 early fragments were searched again, about three times as hard and from another seed. In rev-vdW-DF2 that found a state over 0.1 eV lower (3% of a mean formation energy) in 6 of them, by at most 0.8 eV. The larger ones among them had had about 50 to 65 starts on PET-MAD, where later ones have 112."], "formation_energy_eV": {"reaction": "2 HF(g) + SiH4(g) → SiHF2* + 2.5 H2(g)", "rev-vdW-DF2": -3.82, "r²SCAN+rVV10": -4.11, "optB88-vdW": -3.82, "RPBE": -3.02, "range": "1.09 eV, 30% of their mean size (0.29 eV without RPBE)", "signs": "agree"}, "in_rev-vdW-DF2": {"bonded": "Si to 2 Ru; H to 1 Ru", "bonds_to_the_slab_Å": {"Si2–Ru(s)": [2.35, 2.5], "H3–Ru(s)": [1.7]}, "own_bonds_Å": {"F1–Si2": 1.61, "Si2–H3": 1.79, "Si2–F4": 1.61}, "bader_charge_e": 0.05, "bader_charges_e": {"F1": -0.85, "Si2": 2.13, "H3": -0.37, "F4": -0.85}, "work_function_eV": {"clean": 5.14, "with_it": 5.57}, "d_band_centre_of_the_bonded_atoms_when_clean_eV": -1.33, "largest_move_of_a_slab_atom_Å": 0.18, "wavenumbers_cm-1": "61 102 113 182 192 278 362 479 815 849 905 1703", "poses_and_their_eV_above_it_on_the_structures_mesh": [["Si to 2 Ru; H to 1 Ru", 0.0], ["Si to 1 Ru", 0.46]], "structure_Å": "F1 0.00 0.00 2.94; Si2 -1.03 0.72 1.93; H3 -2.06 -0.74 1.73; F4 -2.04 1.46 2.93; Ru(s) -0.30 1.75 -0.06; Ru(s) -1.98 -0.62 0.04"}, "run_times": ["a search for a fragment's poses with the learned potential PET-MAD (68 atoms): 476 s on 16 vCPUs (Intel Xeon).", "relaxations with a learned potential, and not DFT (68 atoms): 19 s on one shared H100.", "rev-vdW-DF2 relaxation of a slab, 3 runs (64 to 68 atoms): 22 to 98 s each on 16 vCPUs (AMD EPYC, Intel Xeon).", "rev-vdW-DF2 single point on a slab, with a search for lower electronic states, 3 runs (64 to 68 atoms): 13 to 135 s each on 16 vCPUs (AMD EPYC).", "r²SCAN+rVV10 single point on a slab, with a search for lower electronic states, 2 runs (64 to 68 atoms): 57 to 237 s each on 16 vCPUs (AMD EPYC, Intel Xeon).", "optB88-vdW single point on a slab, with a search for lower electronic states, 2 runs (64 to 68 atoms): 21 to 25 s each on 16 vCPUs (AMD EPYC).", "RPBE single point on a slab, with a search for lower electronic states, 2 runs (64 to 68 atoms): 15 to 89 s each on 16 vCPUs (AMD EPYC, Intel Xeon).", "rev-vdW-DF2 force constants of an adsorbate by finite differences in the DFT code (68 atoms): 804 s on 16 vCPUs (Intel Xeon)."]}